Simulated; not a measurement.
{"subject": "A step of wet etching: the Si–N bond of SiF₃–NH₂, attacked in water by water, helped by H₃PO₄, with 3 further water molecules", "context": "The cluster is a free molecule that stands for one site of silicon nitride, with no lattice to hold it. The etchant is met in hot phosphoric acid. Clusters and etchants are crossed systematically, so this needn't be a workable etch, and one step's rate isn't a film's etch rate.", "cluster_smiles": "F[Si:1](F)(F)[NH2:2]", "etchant_smiles": "[OH2:3].OP(O)(O)=O", "numbered_atoms": "1 is the centre, 2 leaves it, and 3 or an atom like it attacks. Protons on N, O, S and halogens are free to move, so the names are of the starting forms.", "total_charge": 0, "method": {"search": "A learned potential (OrbMol-v2), with a correction for the solvent that we fitted to DFT, searched at random for the complexes, intermediates and saddles, with protons passing directly or by way of the other molecules. It kept only paths on which the named etchant breaks the named bond, though a water may bind the centre too, and which leave the cluster's other bonds whole. So an attack by another of the molecules, on another bond or on a capping group may be faster. Most of that search ran on a quicker network that we taught to copy the potential, which then refined the lowest. All structures are closed shells, so no path by way of radicals, or of the solid's own electrons and holes, was searched.", "structures_and_vibrations": "B3LYP-D4 in PySCF, in a C-PCM continuum of water with SMD's radii (but at least 2 Å for metals), then converged the lowest candidates, followed each saddle downhill to both its ends by relaxations in short steps, and gave the vibrations, by differences of its forces. Its basis is def2-SVP on H to F, and def2-TZVP on heavier atoms without the main groups' f functions, with diffuse functions on N, chalcogens and halogens. Every structure, vibration and energy here is from DFT or beyond. ", "energies": "Final energies are single points by PySCF, in the def2-TZVPD basis with density fitting, in SMD's continuum of water at 25 °C, with SMD18's radii for Br and I and at least 2 Å for each metal. Elements past Kr have def2's scalar-relativistic core potentials, and there is no other relativity, no spin–orbit coupling and no counterpoise correction. The second continuum is C-PCM, with 1.2 times the van der Waals radii (1.32 Å for H, and at least 2.4 Å for metals) and no surface tensions. The values in a vacuum are on the same structures. There most ions with two or more negative charges don't bind their last electrons, which only the basis holds in. CCSD(T) is a composite estimate of its basis limit in a vacuum, with ωB97M-V's solvation energy added: Hartree–Fock in quadruple zeta, MP2's correlation extrapolated from triple and quadruple zeta (both by PySCF), and Psi4's DLPNO-CCSD(T) less its local MP2 in triple zeta, with its normal cut-offs, but for a tight one on pairs and looser ones on triples. The bases are jun-cc-pV(n+d)Z for H, B to F and Al to Cl, cc-pwCVnZ for the d block, and aug-cc-pwCVnZ less its highest diffuse shell for the heavier p block, with core potentials from Cu on. The d block's outer cores and the heavier p block's d shells are correlated, and other cores are frozen. On 14 small reactions of ours, the local approximation was 0.014 eV (0.6% of their mean size) from canonical CCSD(T) on average, and at most 0.04 eV (3%), and bound every complex a little too weakly.", "charges_and_bond_orders": "Charges, Wiberg's bond orders (both in intrinsic atomic orbitals) and frontier levels are ωB97M-V's in SMD. Atoms are numbered by their lines in that point's own structure, and angles are in degrees.", "free_energies": "A free energy adds to each method's energy the zero-point and thermal terms of a rigid rotor and harmonic oscillator, with Grimme's free-rotor entropy for soft modes, at 1 mol/L. Each state is the lowest arrangement that was found for it, with no symmetry number or entropy of conformers, so values are for one bond. Changes of conformer and of hydrogen bonds, the moves of protons away from an intermediate's centre or within the reactants' and products' complexes, and a metal's uptake of water are all taken to be fast.", "barriers_and_rates": "The barrier is the largest rise in free energy along the path, from the separate reactants, their complex, or any intermediate that is reached before that rise's top. B3LYP-D4, with estimated thermal terms, judges which minima off the path are so reached. But where such a minimum seemed deep enough to raise the barrier, and its way in lay within about 30 kJ/mol of that top, ωB97M-V at 25 °C settles it for all methods. Every method's barrier is along the path that is lowest by ωB97M-V, which needn't be its own lowest. Rates are Eyring's, with no tunnelling or recrossing. The continuum is that of pure water at 25 °C at every temperature, which is a rough stand-in for a hot or concentrated bath, and its own entropy is counted in the energy. Bringing molecules together costs a gas's entropy here, so a barrier from the separate reactants probably grows too fast with temperature, by roughly 15 kJ/mol in 100 K, and these rates give no reliable activation energy."}, "known_errors": "These calculations missed their check against measurements, in every method. On 31 measured rates of molecules in water, ωB97M-V's barriers are 13 kJ/mol (17%) off on average, which is over a hundredfold in rate. It orders 49 of 53 clearly different pairs of molecules' rates rightly, but its differences are about as far off as the measured ones are large. Against 19 etch rates of Si, Ge and their compounds, each taken as one site's barrier, it's 27 kJ/mol (30%) off, and orders only 16 of 21 clear pairs rightly, so it doesn't predict selectivities. Its 22 activation energies are 30 kJ/mol (51%) too low on average. No molecule tested an oxidation, fluoride's attack on Si, or any bond of Si or Ge but Si–O, and nothing tested HfO₂, ZrO₂, a low-k film or any III–V compound but AlN. For Si–N bonds, ωB97M-V's barriers are 38 kJ/mol (40%) too low on average against six etch rates of silicon nitride, and they wrongly make it faster than silica in dilute HF. Water's own path also runs in such a bath, so a barrier above water's doesn't mean that this etchant slows the step. In our own tests, three new searches in place of the one, with an earlier and less thorough way of following them up, moved 102 barriers by 4 kJ/mol (6%) on average, 13 of them by over 10, and by at most 26. Converging and vibrating the structures again in a triple-zeta basis on every atom moved 21 smaller cases' barriers by 1.2 kJ/mol (1.4%) on average, and by at most 4. The forces leave out the grid's response. Adding it, on a finer grid, moved 34 structures' free energies by 0.3 kJ/mol on average (0.4% of a typical barrier), and by at most 3.", "separate_reactants": {"about": "The zero of every level is the cluster alone at 1 mol/L, and the etchant together with its waters at 1 mol/L, each in the continuum.", "cluster": {"centre": "Si2", "centre's_charge": 2.1, "centre's_neighbours": [{"atoms": "Si2–N1", "group": "NH₂, which leaves", "length_ang": 1.658, "bond_order": 0.9, "charge": -1.08, "hydrogen_bonds_accepted": 0}, {"atoms": "Si2–F3", "group": "F", "length_ang": 1.592, "bond_order": 0.65, "charge": -0.57, "hydrogen_bonds_accepted": 0, "angle_from_the_leaving_atom": 111}, {"atoms": "Si2–F4", "group": "F", "length_ang": 1.592, "bond_order": 0.65, "charge": -0.57, "hydrogen_bonds_accepted": 0, "angle_from_the_leaving_atom": 111}, {"atoms": "Si2–F5", "group": "F", "length_ang": 1.598, "bond_order": 0.64, "charge": -0.58, "hydrogen_bonds_accepted": 0, "angle_from_the_leaving_atom": 118}], "highest_filled_eV": -10.824, "lowest_empty_eV": 0.757}, "etchant_with_its_waters": {"molecules": "H₃PO₄ + 4 H₂O", "highest_filled_eV": -11.133}}, "mechanism": "associative: the centre takes a new group, and the bond breaks afterwards", "lowest_path_found": [{"point": "the reactants' complex", "molecules": "SiH₂NF₃ + H₃PO₄ + 4 H₂O", "free_energy_at_25_C_kJ_per_mol": {"ωB97M-V": 32.2, "PBE0-D3(BJ)": 29.1, "r²SCAN-D4": 26.6, "LC-ωPBE-D3(BJ)": 35.3, "ωB97M-V in C-PCM": 37.5}, "energy_without_thermal_terms_by_ωB97M-V_kJ_per_mol": -33.5, "centre": "Si2", "centre's_charge": 2.08, "centre's_neighbours": [{"atoms": "Si2–N5", "group": "NH₂, which leaves", "length_ang": 1.678, "bond_order": 0.85, "charge": -1.05, "hydrogen_bonds_accepted": 1}, {"atoms": "Si2–F1", "group": "F", "length_ang": 1.59, "bond_order": 0.65, "charge": -0.57, "hydrogen_bonds_accepted": 0, "angle_from_the_leaving_atom": 115}, {"atoms": "Si2–F3", "group": "F", "length_ang": 1.595, "bond_order": 0.65, "charge": -0.58, "hydrogen_bonds_accepted": 0, "angle_from_the_leaving_atom": 108}, {"atoms": "Si2–F4", "group": "F", "length_ang": 1.591, "bond_order": 0.65, "charge": -0.57, "hydrogen_bonds_accepted": 0, "angle_from_the_leaving_atom": 117}]}, {"point": "held point 1", "what": "No lower saddle was found for this part, in which Si2–O12 forms. In its place this is the structure relaxed with Si2–O12 held apart, from which DFT falls to the bonded side when it's let go.", "force_left_on_that_bond_eV_per_ang": 0.01, "free_energy_at_25_C_kJ_per_mol": {"ωB97M-V": 35.4, "PBE0-D3(BJ)": 29.7, "r²SCAN-D4": 28.1, "LC-ωPBE-D3(BJ)": 36.5, "ωB97M-V in C-PCM": 34.1}, "energy_without_thermal_terms_by_ωB97M-V_kJ_per_mol": -24.2, "centre": "Si2", "centre's_charge": 2.08, "centre's_neighbours": [{"atoms": "Si2–N5", "group": "NH₂, which leaves", "length_ang": 1.67, "bond_order": 0.87, "charge": -1.06, "hydrogen_bonds_accepted": 1}, {"atoms": "Si2–F1", "group": "F", "length_ang": 1.595, "bond_order": 0.65, "charge": -0.57, "hydrogen_bonds_accepted": 0, "angle_from_the_leaving_atom": 118}, {"atoms": "Si2–F3", "group": "F", "length_ang": 1.59, "bond_order": 0.65, "charge": -0.57, "hydrogen_bonds_accepted": 0, "angle_from_the_leaving_atom": 112}, {"atoms": "Si2–F4", "group": "F", "length_ang": 1.593, "bond_order": 0.65, "charge": -0.57, "hydrogen_bonds_accepted": 0, "angle_from_the_leaving_atom": 109}, {"atoms": "Si2–O12", "group": "OH₂", "length_ang": 3.37, "bond_order": 0, "charge": -0.77, "hydrogen_bonds_accepted": 1, "angle_from_the_leaving_atom": 79}]}, {"point": "intermediate 1", "what": "an adduct", "molecules": "SiH₄NOF₃ + H₂PO₄⁻ + H₃O⁺ + 2 H₂O", "free_energy_at_25_C_kJ_per_mol": {"ωB97M-V": 29.2, "PBE0-D3(BJ)": 20.4, "r²SCAN-D4": 12.2, "LC-ωPBE-D3(BJ)": 24.8, "ωB97M-V in C-PCM": 38.1}, "energy_without_thermal_terms_by_ωB97M-V_kJ_per_mol": -44.9, "centre": "Si2", "centre's_charge": 2.0, "centre's_neighbours": [{"atoms": "Si2–N5", "group": "NH₂, which leaves", "length_ang": 1.737, "bond_order": 0.74, "charge": -1.0, "hydrogen_bonds_accepted": 1}, {"atoms": "Si2–F1", "group": "F", "length_ang": 1.711, "bond_order": 0.48, "charge": -0.62, "hydrogen_bonds_accepted": 1, "angle_from_the_leaving_atom": 91}, {"atoms": "Si2–F3", "group": "F", "length_ang": 1.631, "bond_order": 0.61, "charge": -0.59, "hydrogen_bonds_accepted": 0, "angle_from_the_leaving_atom": 125}, {"atoms": "Si2–F4", "group": "F", "length_ang": 1.679, "bond_order": 0.53, "charge": -0.64, "hydrogen_bonds_accepted": 0, "angle_from_the_leaving_atom": 93}, {"atoms": "Si2–O12", "group": "OH₂", "length_ang": 1.73, "bond_order": 0.56, "charge": -0.73, "hydrogen_bonds_accepted": 0, "angle_from_the_leaving_atom": 119}]}, {"point": "saddle 1", "what": "Between the two ends of its descents, H23 moves from O12 to O10 and H25 moves from O13 to N5.", "unstable_mode_per_cm": "664i", "that_mode_mostly_changes": ["O12–H23", "O10–H23"], "free_energy_at_25_C_kJ_per_mol": {"ωB97M-V": 24.1, "PBE0-D3(BJ)": 14.6, "r²SCAN-D4": 5.5, "LC-ωPBE-D3(BJ)": 19.0, "ωB97M-V in C-PCM": 31.2}, "energy_without_thermal_terms_by_ωB97M-V_kJ_per_mol": -41.8, "note": "By ωB97M-V, with the thermal terms, it lies under a neighbouring minimum, and so is no barrier from that side.", "centre": "Si2", "centre's_charge": 1.99, "centre's_neighbours": [{"atoms": "Si2–N5", "group": "NH₂, which leaves", "length_ang": 1.748, "bond_order": 0.71, "charge": -0.99, "hydrogen_bonds_accepted": 1}, {"atoms": "Si2–F1", "group": "F", "length_ang": 1.724, "bond_order": 0.47, "charge": -0.62, "hydrogen_bonds_accepted": 1, "angle_from_the_leaving_atom": 90}, {"atoms": "Si2–F3", "group": "F", "length_ang": 1.633, "bond_order": 0.61, "charge": -0.59, "hydrogen_bonds_accepted": 0, "angle_from_the_leaving_atom": 124}, {"atoms": "Si2–F4", "group": "F", "length_ang": 1.686, "bond_order": 0.52, "charge": -0.65, "hydrogen_bonds_accepted": 0, "angle_from_the_leaving_atom": 92}, {"atoms": "Si2–O12", "group": "OH", "length_ang": 1.701, "bond_order": 0.62, "charge": -0.79, "hydrogen_bonds_accepted": 1, "angle_from_the_leaving_atom": 119}], "other_changing_bonds": [{"atoms": "N5–H25", "length_ang": 1.566, "bond_order": 0.23}, {"atoms": "O10–H23", "length_ang": 1.207, "bond_order": 0.42}, {"atoms": "O12–H23", "length_ang": 1.207, "bond_order": 0.41}, {"atoms": "O13–H25", "length_ang": 1.062, "bond_order": 0.6}]}, {"point": "intermediate 2", "what": "an adduct", "molecules": "SiH₄NOF₃ + H₃PO₄ + 3 H₂O", "free_energy_at_25_C_kJ_per_mol": {"ωB97M-V": -38.4, "PBE0-D3(BJ)": -38.2, "r²SCAN-D4": -43.4, "LC-ωPBE-D3(BJ)": -40.4, "ωB97M-V in C-PCM": -35.5}, "energy_without_thermal_terms_by_ωB97M-V_kJ_per_mol": -112.8, "centre": "Si2", "centre's_charge": 2.02, "centre's_neighbours": [{"atoms": "Si2–N5", "group": "NH₃, which leaves", "length_ang": 1.928, "bond_order": 0.46, "charge": -0.78, "hydrogen_bonds_accepted": 0}, {"atoms": "Si2–F1", "group": "F", "length_ang": 1.673, "bond_order": 0.56, "charge": -0.63, "hydrogen_bonds_accepted": 0, "angle_from_the_leaving_atom": 178}, {"atoms": "Si2–F3", "group": "F", "length_ang": 1.629, "bond_order": 0.6, "charge": -0.6, "hydrogen_bonds_accepted": 0, "angle_from_the_leaving_atom": 88}, {"atoms": "Si2–F4", "group": "F", "length_ang": 1.632, "bond_order": 0.59, "charge": -0.6, "hydrogen_bonds_accepted": 0, "angle_from_the_leaving_atom": 87}, {"atoms": "Si2–O14", "group": "OH", "length_ang": 1.653, "bond_order": 0.71, "charge": -0.88, "hydrogen_bonds_accepted": 1, "angle_from_the_leaving_atom": 88}]}, {"point": "saddle 2", "what": "Between the two ends of its descents, Si2–N5 breaks.", "unstable_mode_per_cm": "168i", "that_mode_mostly_changes": ["Si2–N5"], "free_energy_at_25_C_kJ_per_mol": {"ωB97M-V": 6.8, "PBE0-D3(BJ)": 10.2, "r²SCAN-D4": -0.7, "LC-ωPBE-D3(BJ)": 13.3, "ωB97M-V in C-PCM": 9.0}, "energy_without_thermal_terms_by_ωB97M-V_kJ_per_mol": -55.8, "centre": "Si2", "centre's_charge": 2.1, "centre's_neighbours": [{"atoms": "Si2–N5", "group": "NH₃, which leaves", "length_ang": 2.824, "bond_order": 0.1, "charge": -0.85, "hydrogen_bonds_accepted": 1}, {"atoms": "Si2–F1", "group": "F", "length_ang": 1.589, "bond_order": 0.65, "charge": -0.57, "hydrogen_bonds_accepted": 0, "angle_from_the_leaving_atom": 77}, {"atoms": "Si2–F3", "group": "F", "length_ang": 1.605, "bond_order": 0.63, "charge": -0.58, "hydrogen_bonds_accepted": 0, "angle_from_the_leaving_atom": 174}, {"atoms": "Si2–F4", "group": "F", "length_ang": 1.589, "bond_order": 0.65, "charge": -0.57, "hydrogen_bonds_accepted": 0, "angle_from_the_leaving_atom": 72}, {"atoms": "Si2–O6", "group": "OH", "length_ang": 1.596, "bond_order": 0.81, "charge": -0.91, "hydrogen_bonds_accepted": 1, "angle_from_the_leaving_atom": 78}]}, {"point": "the products' complex", "molecules": "SiH₂O₂F₃⁻ + H₃PO₄ + NH₄⁺ + 2 H₂O", "free_energy_at_25_C_kJ_per_mol": {"ωB97M-V": -64.8, "PBE0-D3(BJ)": -63.3, "r²SCAN-D4": -72.1, "LC-ωPBE-D3(BJ)": -65.4, "ωB97M-V in C-PCM": -63.2}, "energy_without_thermal_terms_by_ωB97M-V_kJ_per_mol": -140.0, "centre": "Si2", "centre's_charge": 2.0, "centre's_neighbours": [{"atoms": "Si2–N5", "group": "NH₄, which leaves", "length_ang": 3.904, "bond_order": 0, "charge": -0.6, "hydrogen_bonds_accepted": 0}, {"atoms": "Si2–F1", "group": "F", "length_ang": 1.741, "bond_order": 0.47, "charge": -0.63, "hydrogen_bonds_accepted": 1}, {"atoms": "Si2–F3", "group": "F", "length_ang": 1.682, "bond_order": 0.52, "charge": -0.65, "hydrogen_bonds_accepted": 0}, {"atoms": "Si2–F4", "group": "F", "length_ang": 1.658, "bond_order": 0.56, "charge": -0.59, "hydrogen_bonds_accepted": 1}, {"atoms": "Si2–O6", "group": "OH", "length_ang": 1.67, "bond_order": 0.68, "charge": -0.88, "hydrogen_bonds_accepted": 1}, {"atoms": "Si2–O13", "group": "OH", "length_ang": 1.659, "bond_order": 0.73, "charge": -0.92, "hydrogen_bonds_accepted": 0}]}], "barrier": {"at_25_C_kJ_per_mol": {"ωB97M-V": 66.3, "PBE0-D3(BJ)": 62.2, "r²SCAN-D4": 61.9, "LC-ωPBE-D3(BJ)": 75.2, "ωB97M-V in C-PCM": 64.3}, "range_over_the_methods_kJ_per_mol": 13.3, "that_range_as_percent_of_ωB97M-V's_barrier": 20, "by_ωB97M-V_it_runs": "from intermediate 5, a side well that is reached more easily than that top, to saddle 2", "its_parts_by_ωB97M-V_kJ_per_mol": {"energy_in_a_vacuum": 42.2, "the_continuum": 40.8, "zero_point_energy": -11.4, "thermal_enthalpy": 2.3, "minus_T_times_entropy": -7.5}, "the_same_rise_by_the_structures'_B3LYP-D4_kJ_per_mol": 66.1}, "rates": [{"celsius": 25, "barrier_by_ωB97M-V_kJ_per_mol": 66.3, "log10_of_the_rate_per_second_with_1_mol_per_L_of_etchant": {"ωB97M-V": 1.2, "PBE0-D3(BJ)": 1.9, "r²SCAN-D4": 1.9, "LC-ωPBE-D3(BJ)": -0.4, "ωB97M-V in C-PCM": 1.5}}, {"celsius": 80, "barrier_by_ωB97M-V_kJ_per_mol": 65.3, "log10_of_the_rate_per_second_with_1_mol_per_L_of_etchant": {"ωB97M-V": 3.2, "PBE0-D3(BJ)": 3.8, "r²SCAN-D4": 3.9, "LC-ωPBE-D3(BJ)": 1.9, "ωB97M-V in C-PCM": 3.5}}, {"celsius": 160, "barrier_by_ωB97M-V_kJ_per_mol": 64.1, "log10_of_the_rate_per_second_with_1_mol_per_L_of_etchant": {"ωB97M-V": 5.2, "PBE0-D3(BJ)": 5.7, "r²SCAN-D4": 5.8, "LC-ωPBE-D3(BJ)": 4.2, "ωB97M-V in C-PCM": 4.7}}], "another_path": {"mechanism": "associative: the centre takes a new group, and the bond breaks afterwards", "points": ["the reactants' complex", {"point": "saddle 3", "what": "Between the two ends of its descents, Si2–O7 forms and H25 moves from O7 to O13.", "unstable_mode_per_cm": "44i", "that_mode_mostly_changes": ["Si2–O7", "O13–H25"], "free_energy_at_25_C_kJ_per_mol": {"ωB97M-V": 44.4, "PBE0-D3(BJ)": 46.1, "r²SCAN-D4": 39.3, "LC-ωPBE-D3(BJ)": 45.1, "ωB97M-V in C-PCM": 55.3}, "energy_without_thermal_terms_by_ωB97M-V_kJ_per_mol": -17.2, "centre": "Si2", "centre's_charge": 1.99, "centre's_neighbours": [{"atoms": "Si2–N5", "group": "NH₂, which leaves", "length_ang": 1.676, "bond_order": 0.89, "charge": -1.05, "hydrogen_bonds_accepted": 0}, {"atoms": "Si2–F1", "group": "F", "length_ang": 1.616, "bond_order": 0.61, "charge": -0.59, "hydrogen_bonds_accepted": 0, "angle_from_the_leaving_atom": 125}, {"atoms": "Si2–F3", "group": "F", "length_ang": 1.649, "bond_order": 0.57, "charge": -0.62, "hydrogen_bonds_accepted": 0, "angle_from_the_leaving_atom": 97}, {"atoms": "Si2–F4", "group": "F", "length_ang": 1.624, "bond_order": 0.59, "charge": -0.58, "hydrogen_bonds_accepted": 1, "angle_from_the_leaving_atom": 123}, {"atoms": "Si2–O7", "group": "OH(P)", "length_ang": 2.076, "bond_order": 0.29, "charge": -0.84, "hydrogen_bonds_accepted": 0, "angle_from_the_leaving_atom": 85}], "other_changing_bonds": [{"atoms": "O7–H25", "length_ang": 1.084, "bond_order": 0.55}, {"atoms": "O13–H25", "length_ang": 1.385, "bond_order": 0.27}]}, {"point": "intermediate 3", "what": "an adduct", "molecules": "SiH₄PNO₄F₃⁻ + H₃O⁺ + 3 H₂O", "free_energy_at_25_C_kJ_per_mol": {"ωB97M-V": 16.0, "PBE0-D3(BJ)": 11.3, "r²SCAN-D4": 6.3, "LC-ωPBE-D3(BJ)": 12.0, "ωB97M-V in C-PCM": 24.5}, "energy_without_thermal_terms_by_ωB97M-V_kJ_per_mol": -56.5, "centre": "Si2", "centre's_charge": 1.97, "centre's_neighbours": [{"atoms": "Si2–N5", "group": "NH₂, which leaves", "length_ang": 1.718, "bond_order": 0.79, "charge": -1.02, "hydrogen_bonds_accepted": 1}, {"atoms": "Si2–F1", "group": "F", "length_ang": 1.631, "bond_order": 0.61, "charge": -0.59, "hydrogen_bonds_accepted": 0, "angle_from_the_leaving_atom": 126}, {"atoms": "Si2–F3", "group": "F", "length_ang": 1.723, "bond_order": 0.47, "charge": -0.61, "hydrogen_bonds_accepted": 1, "angle_from_the_leaving_atom": 91}, {"atoms": "Si2–F4", "group": "F", "length_ang": 1.722, "bond_order": 0.48, "charge": -0.62, "hydrogen_bonds_accepted": 1, "angle_from_the_leaving_atom": 91}, {"atoms": "Si2–O7", "group": "O(P)", "length_ang": 1.694, "bond_order": 0.6, "charge": -0.97, "hydrogen_bonds_accepted": 0, "angle_from_the_leaving_atom": 121}]}, {"point": "saddle 4", "what": "Between the two ends of its descents, H18 moves from O6 to N5.", "unstable_mode_per_cm": "552i", "that_mode_mostly_changes": ["N5–H18", "O6–H18"], "free_energy_at_25_C_kJ_per_mol": {"ωB97M-V": 15.5, "PBE0-D3(BJ)": 7.1, "r²SCAN-D4": 2.6, "LC-ωPBE-D3(BJ)": 9.6, "ωB97M-V in C-PCM": 22.1}, "energy_without_thermal_terms_by_ωB97M-V_kJ_per_mol": -50.0, "note": "By ωB97M-V, with the thermal terms, it lies under a neighbouring minimum, and so is no barrier from that side.", "centre": "Si2", "centre's_charge": 2.0, "centre's_neighbours": [{"atoms": "Si2–N5", "group": "NH₂, which leaves", "length_ang": 1.763, "bond_order": 0.68, "charge": -0.95, "hydrogen_bonds_accepted": 1}, {"atoms": "Si2–F1", "group": "F", "length_ang": 1.683, "bond_order": 0.53, "charge": -0.64, "hydrogen_bonds_accepted": 0, "angle_from_the_leaving_atom": 92}, {"atoms": "Si2–F3", "group": "F", "length_ang": 1.632, "bond_order": 0.61, "charge": -0.59, "hydrogen_bonds_accepted": 0, "angle_from_the_leaving_atom": 123}, {"atoms": "Si2–F4", "group": "F", "length_ang": 1.644, "bond_order": 0.58, "charge": -0.58, "hydrogen_bonds_accepted": 1, "angle_from_the_leaving_atom": 119}, {"atoms": "Si2–O7", "group": "O(P)", "length_ang": 1.773, "bond_order": 0.51, "charge": -0.99, "hydrogen_bonds_accepted": 0, "angle_from_the_leaving_atom": 91}], "other_changing_bonds": [{"atoms": "N5–H18", "length_ang": 1.396, "bond_order": 0.34}, {"atoms": "O6–H18", "length_ang": 1.144, "bond_order": 0.5}]}, {"point": "intermediate 4", "what": "an adduct", "molecules": "SiH₅PNO₄F₃ + 4 H₂O", "free_energy_at_25_C_kJ_per_mol": {"ωB97M-V": -35.0, "PBE0-D3(BJ)": -38.4, "r²SCAN-D4": -43.2, "LC-ωPBE-D3(BJ)": -38.7, "ωB97M-V in C-PCM": -33.6}, "energy_without_thermal_terms_by_ωB97M-V_kJ_per_mol": -108.9, "centre": "Si2", "centre's_charge": 2.03, "centre's_neighbours": [{"atoms": "Si2–N5", "group": "NH₃, which leaves", "length_ang": 1.917, "bond_order": 0.48, "charge": -0.78, "hydrogen_bonds_accepted": 0}, {"atoms": "Si2–F1", "group": "F", "length_ang": 1.624, "bond_order": 0.61, "charge": -0.59, "hydrogen_bonds_accepted": 0, "angle_from_the_leaving_atom": 88}, {"atoms": "Si2–F3", "group": "F", "length_ang": 1.675, "bond_order": 0.55, "charge": -0.6, "hydrogen_bonds_accepted": 1, "angle_from_the_leaving_atom": 176}, {"atoms": "Si2–F4", "group": "F", "length_ang": 1.625, "bond_order": 0.61, "charge": -0.59, "hydrogen_bonds_accepted": 0, "angle_from_the_leaving_atom": 87}, {"atoms": "Si2–O11", "group": "O(P)", "length_ang": 1.66, "bond_order": 0.64, "charge": -0.98, "hydrogen_bonds_accepted": 0, "angle_from_the_leaving_atom": 90}]}, {"point": "saddle 5", "what": "Between the two ends of its descents, Si2–O6 forms.", "unstable_mode_per_cm": "92i", "that_mode_mostly_changes": ["Si2–O6"], "free_energy_at_25_C_kJ_per_mol": {"ωB97M-V": -19.7, "PBE0-D3(BJ)": -16.2, "r²SCAN-D4": -22.9, "LC-ωPBE-D3(BJ)": -22.1, "ωB97M-V in C-PCM": -11.3}, "energy_without_thermal_terms_by_ωB97M-V_kJ_per_mol": -91.1, "centre": "Si2", "centre's_charge": 2.01, "centre's_neighbours": [{"atoms": "Si2–N5", "group": "NH₃, which leaves", "length_ang": 1.92, "bond_order": 0.47, "charge": -0.77, "hydrogen_bonds_accepted": 0}, {"atoms": "Si2–F1", "group": "F", "length_ang": 1.654, "bond_order": 0.58, "charge": -0.61, "hydrogen_bonds_accepted": 0, "angle_from_the_leaving_atom": 173}, {"atoms": "Si2–F3", "group": "F", "length_ang": 1.629, "bond_order": 0.59, "charge": -0.59, "hydrogen_bonds_accepted": 1, "angle_from_the_leaving_atom": 91}, {"atoms": "Si2–F4", "group": "F", "length_ang": 1.632, "bond_order": 0.6, "charge": -0.59, "hydrogen_bonds_accepted": 0, "angle_from_the_leaving_atom": 86}, {"atoms": "Si2–O6", "group": "OH₂", "length_ang": 3.046, "bond_order": 0.05, "charge": -0.81, "hydrogen_bonds_accepted": 0, "angle_from_the_leaving_atom": 88}, {"atoms": "Si2–O9", "group": "O(P)", "length_ang": 1.673, "bond_order": 0.63, "charge": -0.98, "hydrogen_bonds_accepted": 0, "angle_from_the_leaving_atom": 85}]}, {"point": "intermediate 5", "what": "an adduct", "molecules": "SiH₇PNO₅F₃ + 3 H₂O", "free_energy_at_25_C_kJ_per_mol": {"ωB97M-V": -59.5, "PBE0-D3(BJ)": -52.0, "r²SCAN-D4": -62.6, "LC-ωPBE-D3(BJ)": -61.9, "ωB97M-V in C-PCM": -55.3}, "energy_without_thermal_terms_by_ωB97M-V_kJ_per_mol": -138.8, "centre": "Si2", "centre's_charge": 1.95, "centre's_neighbours": [{"atoms": "Si2–N5", "group": "NH₃, which leaves", "length_ang": 1.937, "bond_order": 0.45, "charge": -0.77, "hydrogen_bonds_accepted": 0}, {"atoms": "Si2–F1", "group": "F", "length_ang": 1.674, "bond_order": 0.53, "charge": -0.64, "hydrogen_bonds_accepted": 0, "angle_from_the_leaving_atom": 88}, {"atoms": "Si2–F3", "group": "F", "length_ang": 1.697, "bond_order": 0.49, "charge": -0.62, "hydrogen_bonds_accepted": 1, "angle_from_the_leaving_atom": 88}, {"atoms": "Si2–F4", "group": "F", "length_ang": 1.674, "bond_order": 0.52, "charge": -0.64, "hydrogen_bonds_accepted": 0, "angle_from_the_leaving_atom": 89}, {"atoms": "Si2–O6", "group": "OH₂", "length_ang": 1.836, "bond_order": 0.45, "charge": -0.72, "hydrogen_bonds_accepted": 0, "angle_from_the_leaving_atom": 88}, {"atoms": "Si2–O7", "group": "O(P)", "length_ang": 1.761, "bond_order": 0.53, "charge": -0.96, "hydrogen_bonds_accepted": 0, "angle_from_the_leaving_atom": 178}]}, {"point": "saddle 6", "what": "Between the two ends of its descents, Si2–O11 breaks, H23 moves from O12 to O13 and H24 moves from O13 to O11.", "unstable_mode_per_cm": "518i", "that_mode_mostly_changes": ["O13–H24", "O11–H24"], "free_energy_at_25_C_kJ_per_mol": {"ωB97M-V": -3.3, "PBE0-D3(BJ)": -0.3, "r²SCAN-D4": -13.2, "LC-ωPBE-D3(BJ)": -7.7, "ωB97M-V in C-PCM": 5.2}, "energy_without_thermal_terms_by_ωB97M-V_kJ_per_mol": -70.1, "centre": "Si2", "centre's_charge": 1.94, "centre's_neighbours": [{"atoms": "Si2–N5", "group": "NH₃, which leaves", "length_ang": 1.921, "bond_order": 0.48, "charge": -0.76, "hydrogen_bonds_accepted": 0}, {"atoms": "Si2–F1", "group": "F", "length_ang": 1.658, "bond_order": 0.55, "charge": -0.63, "hydrogen_bonds_accepted": 0, "angle_from_the_leaving_atom": 89}, {"atoms": "Si2–F3", "group": "F", "length_ang": 1.695, "bond_order": 0.5, "charge": -0.61, "hydrogen_bonds_accepted": 1, "angle_from_the_leaving_atom": 86}, {"atoms": "Si2–F4", "group": "F", "length_ang": 1.68, "bond_order": 0.51, "charge": -0.61, "hydrogen_bonds_accepted": 1, "angle_from_the_leaving_atom": 88}, {"atoms": "Si2–O11", "group": "OH(P)", "length_ang": 2.092, "bond_order": 0.29, "charge": -0.88, "hydrogen_bonds_accepted": 0, "angle_from_the_leaving_atom": 86}, {"atoms": "Si2–O12", "group": "OH", "length_ang": 1.705, "bond_order": 0.65, "charge": -0.9, "hydrogen_bonds_accepted": 1, "angle_from_the_leaving_atom": 172}], "other_changing_bonds": [{"atoms": "O11–H24", "length_ang": 1.171, "bond_order": 0.45}, {"atoms": "O12–H23", "length_ang": 1.799, "bond_order": 0.09}, {"atoms": "O13–H24", "length_ang": 1.25, "bond_order": 0.38}]}, "intermediate 2", "saddle 2", "the products' complex"], "barrier_at_25_C_kJ_per_mol": {"ωB97M-V": 66.3, "PBE0-D3(BJ)": 62.2, "r²SCAN-D4": 61.9, "LC-ωPBE-D3(BJ)": 75.2, "ωB97M-V in C-PCM": 64.3}}, "other_minima": [{"point": "intermediate 6", "what": "an adduct", "molecules": "SiH₆NO₂F₃ + H₃PO₄ + 2 H₂O", "free_energy_at_25_C_kJ_per_mol": {"ωB97M-V": -42.4, "PBE0-D3(BJ)": -39.2, "r²SCAN-D4": -47.0, "LC-ωPBE-D3(BJ)": -47.1, "ωB97M-V in C-PCM": -40.9}, "energy_without_thermal_terms_by_ωB97M-V_kJ_per_mol": -118.8, "centre": "Si2", "centre's_charge": 1.95, "centre's_neighbours": [{"atoms": "Si2–N5", "group": "NH₃, which leaves", "length_ang": 1.934, "bond_order": 0.45, "charge": -0.77, "hydrogen_bonds_accepted": 0}, {"atoms": "Si2–F1", "group": "F", "length_ang": 1.681, "bond_order": 0.54, "charge": -0.64, "hydrogen_bonds_accepted": 0, "angle_from_the_leaving_atom": 179}, {"atoms": "Si2–F3", "group": "F", "length_ang": 1.687, "bond_order": 0.52, "charge": -0.64, "hydrogen_bonds_accepted": 0, "angle_from_the_leaving_atom": 88}, {"atoms": "Si2–F4", "group": "F", "length_ang": 1.686, "bond_order": 0.52, "charge": -0.64, "hydrogen_bonds_accepted": 0, "angle_from_the_leaving_atom": 88}, {"atoms": "Si2–O6", "group": "OH", "length_ang": 1.75, "bond_order": 0.56, "charge": -0.87, "hydrogen_bonds_accepted": 1, "angle_from_the_leaving_atom": 87}, {"atoms": "Si2–O14", "group": "OH₂", "length_ang": 1.881, "bond_order": 0.41, "charge": -0.71, "hydrogen_bonds_accepted": 0, "angle_from_the_leaving_atom": 90}]}], "net_reaction": {"about": "That bond's reaction with the neutral reagent, between separate molecules in the continuum with no explicit water, each at 1 mol/L but for water, which is pure. Against eight measured equilibria, ωB97M-V's net reactions are 28 kJ/mol (109%) too favourable for the four in which HF replaces a borate's OH, and 6 (47%) off on average for the rest.", "smiles": "N[Si](F)(F)F + O >> N + O[Si](F)(F)F", "free_energy_at_25_C_kJ_per_mol": {"ωB97M-V": -31.1, "PBE0-D3(BJ)": -29.2, "r²SCAN-D4": -34.6, "LC-ωPBE-D3(BJ)": -27.1, "CCSD(T)": -33.2, "ωB97M-V in C-PCM": -37.5}, "energy_without_thermal_terms_by_ωB97M-V_kJ_per_mol": -23.5}, "other_saddles_or_held_points": {"about": "These are the structures' own B3LYP-D4 energies, with no thermal terms, above the reactants' complex. None is on the paths above.", "list": [{"between": ["intermediate 6", "intermediate 2"], "is_a_saddle": true, "energy_kJ_per_mol": -42.8, "changing_bonds_ang": ["Si–O 2.78"]}, {"between": ["intermediate 2", "an adduct"], "is_a_saddle": true, "energy_kJ_per_mol": -19.2, "changing_bonds_ang": ["N–H 1.42", "O–H 1.13"]}, {"between": ["intermediate 1", "an adduct"], "is_a_saddle": true, "energy_kJ_per_mol": -8.1, "changing_bonds_ang": ["O–H 1.25", "O–H 1.17"]}, {"between": ["the products' complex", "intermediate 6"], "is_a_saddle": true, "energy_kJ_per_mol": 0.7, "changing_bonds_ang": ["Si–N 2.81"]}, {"between": ["the reactants' complex", "intermediate 4"], "is_a_saddle": true, "energy_kJ_per_mol": 37.8, "changing_bonds_ang": ["Si–O 1.94", "O–H 1.16", "O–H 1.03", "O–H 1.28"]}]}, "starts_in_the_search": 8179, "series": ["Si–NH₂, with NH₂ or F on the centre, in which what changes is the number of F groups on the centre", "SiF₃ bound to N, in which what changes is the group that leaves", "MF₃–NH₂, in which what changes is the element M", "SiF₃–NH₂ with each etchant"], "structures_ang": {"the separate cluster": ["N 0.989 -0.352 -0.155", "Si -0.538 0.251 0.074", "F -1.089 0.936 -1.254", "F -0.552 1.334 1.240", "F -1.686 -0.782 0.483", "H 1.263 -0.832 -1.011", "H 1.614 -0.554 0.624"], "the reactants' complex": ["F -2.958 0.937 -0.042", "Si -2.463 1.144 1.455", "F -3.298 2.396 1.983", "F -3.001 -0.111 2.272", "N -0.831 1.501 1.610", "O 1.748 -1.739 -2.025", "O -1.132 -1.271 0.235", "P -0.009 -2.078 0.998", "O -0.584 -2.830 2.131", "O 1.043 -1.016 1.512", "O 0.710 -3.008 -0.041", "O 0.473 2.009 -0.910", "O -0.561 -0.206 -2.084", "O 2.470 0.279 -0.259", "H -0.591 2.270 2.239", "H -1.307 -0.077 -2.689", "H 0.939 -1.257 -2.306", "H 1.147 -2.545 -0.848", "H 1.886 1.033 -0.525", "H -0.158 0.737 1.710", "H 1.615 -0.538 0.826", "H -0.250 0.696 -1.820", "H -0.033 2.021 -0.062", "H 2.238 -1.053 -1.519", "H -0.913 -0.888 -0.678", "H 3.302 0.667 0.052", "H 0.517 2.927 -1.217"], "held point 1": ["F -0.938 1.404 3.544", "Si -1.633 1.358 2.109", "F -1.996 -0.172 1.873", "F -3.009 2.138 2.302", "N -0.806 2.011 0.814", "O -1.587 0.867 -1.749", "O 1.748 0.867 -0.138", "P 1.851 0.322 -1.522", "O 3.190 0.706 -2.278", "O 1.824 -1.248 -1.562", "O 0.807 0.887 -2.526", "O 1.097 -0.617 2.045", "O 0.279 -2.370 0.199", "O -2.052 -1.734 -1.148", "H -0.850 3.023 0.682", "H 0.117 1.646 0.540", "H -0.195 0.870 -2.217", "H -1.504 1.313 -0.876", "H 1.463 -0.062 1.315", "H 4.008 0.444 -1.820", "H 1.226 -1.713 -0.883", "H 0.533 -1.845 1.008", "H 1.857 -0.855 2.596", "H 0.479 -3.298 0.397", "H -1.809 -0.078 -1.529", "H -1.277 -2.003 -0.602", "H -2.823 -1.862 -0.575"], "intermediate 1": ["F -1.240 0.040 -2.047", "Si -1.338 1.469 -1.112", "F -1.811 2.284 -2.442", "F -1.297 2.893 -0.224", "N -2.418 0.698 0.008", "O 1.399 0.064 2.013", "O -0.193 -2.674 0.221", "P 0.814 -2.244 -0.810", "O 1.884 -3.416 -0.911", "O 1.490 -0.910 -0.560", "O 0.180 -2.237 -2.276", "O 0.369 1.327 -0.864", "O -1.056 -0.837 1.720", "O 1.593 2.571 0.962", "H -3.009 -0.044 -0.368", "H -0.399 -1.452 -2.407", "H 1.059 3.242 1.416", "H 1.945 -0.366 2.690", "H -0.184 -0.398 1.976", "H 2.623 -3.247 -1.521", "H 1.627 -0.367 1.153", "H 0.832 1.931 -0.153", "H 0.823 0.391 -0.828", "H -0.753 -1.634 1.120", "H -1.569 -0.189 1.088", "H 1.611 1.789 1.565", "H -2.980 1.317 0.593"], "saddle 1": ["F -1.303 0.007 -2.060", "Si -1.316 1.439 -1.099", "F -1.811 2.275 -2.413", "F -1.274 2.859 -0.190", "N -2.412 0.674 0.027", "O 1.342 0.094 2.091", "O -0.170 -2.692 0.193", "P 0.804 -2.233 -0.845", "O 1.930 -3.337 -0.970", "O 1.466 -0.875 -0.565", "O 0.170 -2.187 -2.299", "O 0.361 1.243 -0.890", "O -1.091 -0.846 1.711", "O 1.679 2.579 0.929", "H -3.029 -0.038 -0.367", "H -0.438 -1.416 -2.404", "H 1.192 3.302 1.354", "H 1.852 -0.295 2.818", "H -0.229 -0.400 1.985", "H 2.642 -3.140 -1.605", "H 1.645 -0.355 1.273", "H 0.822 1.868 -0.243", "H 0.895 0.166 -0.780", "H -0.779 -1.632 1.129", "H -1.610 -0.192 1.056", "H 1.627 1.824 1.558", "H -2.962 1.307 0.608"], "intermediate 2": ["F -0.539 2.813 -2.229", "Si -1.162 1.300 -1.879", "F -2.564 1.640 -2.635", "F -0.012 0.582 -2.789", "N -1.849 -0.470 -1.545", "O 0.796 -3.715 1.338", "O 1.724 1.157 2.221", "P 1.173 -0.219 1.702", "O 1.619 -1.335 2.571", "O 1.665 -0.288 0.208", "O -0.401 -0.161 1.658", "O 0.434 -2.276 -0.937", "O 0.691 3.250 0.939", "O -1.044 1.506 -0.243", "H -1.115 -1.122 -1.217", "H -2.242 -0.889 -2.394", "H 1.091 -2.945 1.878", "H -0.014 -4.029 1.770", "H 1.375 1.973 1.748", "H -2.599 -0.478 -0.845", "H 1.245 -1.045 -0.323", "H 0.505 -2.920 -0.183", "H 0.847 -2.705 -1.702", "H 0.341 3.941 1.525", "H 1.311 3.706 0.346", "H -0.520 2.280 0.078", "H -0.755 0.448 0.937"], "saddle 2": ["F -1.337 1.891 1.279", "Si -0.587 1.064 2.410", "F 0.140 2.225 3.245", "F -1.646 0.489 3.446", "N -2.100 -0.919 1.085", "O 0.544 0.033 1.958", "O 0.974 1.161 -1.300", "P 1.714 -0.229 -1.280", "O 3.113 -0.055 -0.821", "O 0.833 -1.196 -0.391", "O 1.639 -0.878 -2.702", "O -1.625 0.792 -1.469", "O 3.023 0.599 1.863", "O -0.829 -0.962 -3.501", "H -2.006 -1.436 0.207", "H -3.101 -0.756 1.217", "H 3.574 0.000 2.390", "H 1.545 0.284 2.012", "H -0.027 1.105 -1.399", "H -1.826 -1.581 1.815", "H 0.625 -0.829 0.511", "H 3.199 0.363 0.918", "H -1.830 0.497 -0.561", "H 0.688 -0.968 -3.065", "H -1.234 -1.840 -3.421", "H -1.263 -0.411 -2.810", "H -2.199 1.556 -1.635"], "the products' complex": ["F 1.863 -1.247 -1.109", "Si 2.406 0.333 -0.622", "F 2.909 1.836 -0.059", "F 2.290 -0.193 0.946", "N -0.508 -2.150 0.146", "O 1.048 1.030 -1.301", "O -2.135 0.137 -0.221", "P -1.872 1.349 0.608", "O -1.600 1.015 2.114", "O -0.733 2.263 0.061", "O -3.070 2.380 0.664", "O 0.191 -0.786 2.634", "O 3.839 0.129 -1.432", "O -0.902 -0.260 -2.657", "H -0.908 -3.048 -0.144", "H 0.365 -1.959 -0.380", "H -3.897 2.033 1.041", "H 1.028 -0.535 2.194", "H 0.459 0.460 -1.860", "H -1.182 -1.373 -0.025", "H 0.006 1.798 -0.476", "H -0.899 0.303 2.313", "H 0.398 -0.870 3.578", "H 3.917 -0.716 -1.898", "H -1.497 -0.074 -1.895", "H -0.293 -2.159 1.153", "H -1.223 0.304 -3.376"], "saddle 3": ["F -1.216 0.372 2.741", "Si -2.079 0.864 1.466", "F -2.982 1.957 2.308", "F -1.237 1.988 0.650", "N -3.353 0.013 0.788", "O 2.334 -1.767 -1.620", "O -0.865 -0.445 0.408", "P -0.158 -1.797 0.909", "O -1.033 -2.584 1.795", "O 1.160 -1.346 1.633", "O 0.222 -2.554 -0.404", "O 1.139 2.187 -0.906", "O -0.442 0.236 -1.925", "O 2.671 0.242 0.210", "H -4.318 0.264 0.989", "H -1.243 0.585 -2.347", "H 2.128 -1.391 -2.491", "H 1.054 -2.236 -0.920", "H 2.191 1.032 -0.148", "H -3.252 -0.805 0.198", "H 1.755 -0.703 1.125", "H 0.154 1.014 -1.785", "H 0.462 2.489 -0.275", "H 2.601 -1.000 -1.059", "H -0.710 -0.171 -0.629", "H 3.504 0.565 0.587", "H 1.516 2.990 -1.299"], "intermediate 3": ["F 2.893 -1.216 1.319", "Si 1.624 -0.197 1.220", "F 2.257 0.426 -0.258", "F 0.975 -0.877 2.661", "N 1.544 1.379 1.900", "O -1.214 2.050 1.698", "O 0.330 -0.823 0.325", "P -1.170 -1.227 0.418", "O -1.570 -2.202 -0.622", "O -1.392 -1.796 1.879", "O -2.011 0.092 0.284", "O -1.264 1.540 -2.059", "O 0.892 0.253 -2.511", "O 0.026 -2.103 -2.822", "H 1.572 1.467 2.914", "H 1.421 0.299 -1.670", "H -1.550 2.035 2.608", "H -1.738 0.876 0.905", "H 0.710 -2.788 -2.761", "H 2.068 2.131 1.455", "H -0.648 -1.564 2.482", "H 0.590 -0.738 -2.643", "H -1.685 1.059 -1.315", "H -0.233 1.890 1.779", "H 0.027 0.798 -2.352", "H -0.564 -2.239 -2.037", "H -1.889 1.475 -2.798"], "saddle 4": ["F -1.913 2.127 2.530", "Si -1.589 1.340 1.078", "F -2.780 2.177 0.341", "F -1.974 -0.090 1.790", "N 0.089 1.880 1.101", "O 1.727 -0.005 1.537", "O -1.318 0.417 -0.411", "P -0.741 0.572 -1.834", "O 0.528 1.359 -1.867", "O -1.857 1.201 -2.779", "O -0.657 -0.862 -2.440", "O 0.458 -2.673 -1.018", "O 2.712 0.055 -0.869", "O 0.038 -2.073 1.632", "H 0.278 2.654 1.742", "H 0.461 2.115 0.174", "H -1.913 2.171 -2.743", "H 0.970 0.843 1.410", "H 1.187 -0.841 1.639", "H 1.959 0.533 -1.301", "H -0.216 -1.584 -1.856", "H 0.278 -2.525 -0.057", "H 0.090 -3.547 -1.219", "H 2.733 -0.817 -1.292", "H 2.176 -0.062 0.626", "H -0.809 -1.608 1.770", "H 0.084 -2.758 2.316"], "intermediate 4": ["F 1.404 -3.241 -0.019", "Si 0.377 -1.983 -0.007", "F -0.332 -2.518 -1.427", "F -1.054 -2.049 0.759", "N 1.149 -1.471 1.671", "O -1.823 -0.770 -3.105", "O 1.648 1.799 -1.008", "P 0.407 0.867 -1.100", "O -0.754 1.266 -0.249", "O 0.112 0.832 -2.629", "O 0.917 -0.564 -0.679", "O 2.421 2.169 1.409", "O -3.225 0.317 -1.031", "O 0.074 1.160 2.365", "H 2.160 -1.315 1.597", "H 1.018 -2.186 2.396", "H -2.456 -0.449 -2.411", "H -1.436 -1.575 -2.712", "H 1.985 1.985 -0.052", "H -0.414 1.282 1.517", "H -0.672 0.210 -2.892", "H 1.614 1.889 1.910", "H 2.555 3.103 1.630", "H -2.386 0.672 -0.654", "H -3.534 -0.339 -0.387", "H 0.740 -0.591 2.038", "H -0.497 1.501 3.069"], "saddle 5": ["F -2.021 0.018 -1.815", "Si -0.901 -1.045 -1.222", "F -1.813 -1.581 0.016", "F -1.119 -2.024 -2.509", "N 0.521 -2.238 -0.729", "O 0.824 -0.085 -3.542", "O 1.474 1.960 0.314", "P 0.292 1.734 -0.696", "O 0.109 0.172 -0.675", "O 0.592 2.267 -2.046", "O -0.994 2.396 -0.109", "O 1.873 -0.026 1.987", "O -0.780 -0.679 2.653", "O -1.633 1.858 2.304", "H 1.315 -2.162 -1.375", "H 0.232 -3.222 -0.738", "H 0.182 -0.090 -4.267", "H 0.889 -2.037 0.207", "H 1.639 1.218 0.978", "H -1.174 -1.166 1.912", "H 0.775 0.822 -3.170", "H 2.397 -0.724 1.561", "H 2.377 0.220 2.780", "H -1.373 0.912 2.478", "H 0.163 -0.557 2.407", "H -1.253 2.168 0.863", "H -2.594 1.893 2.430"], "intermediate 5": ["F -1.843 -0.980 2.166", "Si -1.161 -0.736 0.657", "F -1.574 0.910 0.662", "F -0.786 -2.356 0.456", "N -2.905 -1.087 -0.108", "O -0.534 -0.478 -1.049", "O 0.397 -0.378 1.395", "P 1.912 -0.337 1.157", "O 2.246 1.006 0.405", "O 2.570 -0.242 2.606", "O 2.532 -1.494 0.463", "O 1.381 -1.983 -1.940", "O -0.153 1.891 -2.081", "O 0.355 2.808 0.491", "H -2.911 -1.018 -1.130", "H -3.236 -2.028 0.127", "H -0.382 0.449 -1.428", "H 0.161 -1.111 -1.432", "H 1.909 -1.928 -1.103", "H -3.612 -0.430 0.238", "H 2.232 0.482 3.163", "H 0.119 2.445 -1.319", "H 1.143 -2.918 -2.038", "H -0.424 2.285 0.774", "H 0.608 1.888 -2.682", "H 1.565 1.745 0.496", "H 0.391 3.596 1.055"], "saddle 6": ["F -1.330 1.384 2.835", "Si -1.051 0.728 1.338", "F -1.445 2.137 0.482", "F -0.453 -0.736 1.904", "N 0.744 1.409 1.398", "O 3.139 -0.497 -0.762", "O -0.915 1.830 -2.147", "P -0.002 0.566 -1.876", "O 1.402 1.175 -1.536", "O -0.041 -0.384 -3.003", "O -0.513 -0.071 -0.519", "O -2.584 0.022 1.096", "O -1.957 -1.993 -0.496", "O 1.721 -2.162 0.846", "H 1.192 1.507 0.478", "H 1.359 0.817 1.965", "H -2.465 -2.111 -1.317", "H 2.638 -1.140 -0.190", "H -1.215 2.262 -1.317", "H 2.134 0.484 -1.276", "H 3.519 -1.027 -1.480", "H -3.238 0.621 0.709", "H -2.545 -1.498 0.135", "H -1.146 -1.050 -0.624", "H 0.754 2.340 1.825", "H 0.932 -1.697 1.187", "H 1.367 -2.913 0.344"], "intermediate 6": ["F 2.364 0.879 2.418", "Si 0.760 0.887 1.914", "F 0.319 -0.287 3.041", "F 0.355 2.141 2.966", "N -1.075 0.902 1.305", "O 1.122 1.948 0.569", "O 1.393 -0.335 -1.807", "P 0.381 0.519 -2.496", "O -0.998 -0.178 -2.727", "O 0.735 0.880 -3.996", "O 0.155 1.873 -1.750", "O -0.270 -2.862 0.871", "O -1.956 -1.259 -0.590", "O 1.128 -0.575 0.790", "H -1.708 0.795 2.103", "H -1.423 -1.959 -0.143", "H 0.568 1.922 -0.789", "H 2.047 2.231 0.542", "H 0.638 -1.431 0.920", "H -1.384 -0.639 -1.903", "H 1.537 1.420 -4.109", "H -0.617 -3.176 1.723", "H 0.184 -3.625 0.480", "H -1.335 0.166 0.631", "H -2.866 -1.589 -0.632", "H 1.259 -0.446 -0.198", "H -1.314 1.797 0.867"]}, "run_times": ["search by a learned potential (OrbMol-v2) plus a model of solvation (27 atoms): 1,183 s on 32 vCPUs (AMD EPYC).", "convergence of saddles, with the descents to their ends, by B3LYP-D4 in C-PCM water, in PySCF, 14 runs (27 atoms): 220 to 945 s each on 16 vCPUs (AMD EPYC, Intel Xeon).", "relaxation of the lowest candidates by B3LYP-D4 in C-PCM water, in PySCF, 8 runs (27 atoms): 313 to 559 s each on 16 vCPUs (AMD EPYC, Intel Xeon).", "vibrations by B3LYP-D4 in C-PCM water, in PySCF, 15 runs (27 atoms): 498 to 836 s each on 32 vCPUs (AMD EPYC, Intel Xeon).", "def2-TZVPD single points in PySCF, in four functionals in SMD water, and in ωB97M-V also in C-PCM and a vacuum, 18 runs (27 atoms): 573 to 1,050 s each on 8 vCPUs (AMD EPYC, Intel Xeon).", "search by a learned potential (OrbMol-v2) plus a model of solvation, 4 runs (3 to 7 atoms): 10 to 131 s each on 4 vCPUs (AMD EPYC).", "relaxation of the lowest candidates by B3LYP-D4 in C-PCM water, in PySCF, 4 runs (3 to 7 atoms): 16 to 25 s each on 4 vCPUs (AMD EPYC, Intel Xeon).", "vibrations by B3LYP-D4 in C-PCM water, in PySCF, 4 runs (3 to 7 atoms): 7 to 51 s each on 4 vCPUs (AMD EPYC).", "search by a learned potential (OrbMol-v2) plus a model of solvation (20 atoms): 636 s on 16 vCPUs (Intel Xeon).", "relaxation of the lowest candidates by B3LYP-D4 in C-PCM water, in PySCF (20 atoms): 182 s on 8 vCPUs (AMD EPYC).", "vibrations by B3LYP-D4 in C-PCM water, in PySCF (20 atoms): 343 s on 16 vCPUs (AMD EPYC).", "def2-TZVPD single points in PySCF, in four functionals in SMD water, and in ωB97M-V also in C-PCM and a vacuum, 5 runs (3 to 20 atoms): 14 to 464 s each on 4 vCPUs (AMD EPYC, Intel Xeon)."]}